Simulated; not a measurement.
{"formula": "Nb7Fe6B8", "space_group": "P6/m", "property": "altermagnetism and spin splitting", "method": {"name": "r²SCAN", "program": "dft", "known_error": "Its classing of a given order agreed with a second analysis for all 137 antiferromagnets in our tests, so it is as sure as the calculated order and structure."}, "notes": ["The remaining notes are on the crystal's structure and ground state.", "r²SCAN puts the magnetic metals Cr, Fe and Co too low in energy beside many of their compounds, so one that has been made can seem unstable, most of all where that element is among its competing phases.", "r²SCAN can give a metal moments that are too large, or that the real one lacks, and can choose the wrong order."], "caution": "The crystal's structure or ground state is in some doubt; see the notes after the results.", "structure": {"cell": {"a": 9.091, "c": 3.198}, "sites": [["Nb", "1a", 0, 0, 0], ["Nb", "6j", 0.0843, 0.3766, 0], ["Fe", "6k", 0.1612, 0.6451, 0.5], ["B", "2c", "1/3", "2/3", 0], ["B", "6k", 0.0712, 0.8428, 0.5]], "relaxed_in": "r²SCAN", "starting_structure": "a guess, made by putting other elements into another crystal's structure, and relaxing or resizing it with learned potentials"}, "values": {"is_altermagnet": false, "largest_spin_moment_within_a_sphere_μB": 1.83}, "ground_state": {"method": "r²SCAN", "program": "dft", "energy_above_hull_meV_per_atom": 65, "magnetic_order": "antiferromagnetic"}, "notes_on_the_results": {"notes": ["In the calculated order, spins are opposed in 2/3 of the Fe–Fe pairs at 2.56 Å and in all at 2.80 Å. The real crystal's pattern can be another.", "It isn't an altermagnet, since an inversion takes one spin's atoms to the other's, which makes the two spins' bands the same at every k-point. None of the orders that were searched is one.", "The remaining notes are on the crystal's structure and ground state.", "A non-collinear magnetic order, of which none was calculated, is likely to be lower.", "In its magnetic order, a distortion shifts atoms by up to 0.01 Å, which is averaged out in the structure that is given."]}}